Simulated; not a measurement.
{"formula": "BaPdP2", "space_group": "Amm2", "property": "orbital make-up of the electronic states", "method": {"name": "r²SCAN+rVV10, with Löwdin's projections of the states", "program": "our DFT code", "known_error": "In our tests on 61 crystals, our DFT code and VASP agreed within 0.05 eV on a centre and 1 point on a share nine times in ten, but another choice of orbitals often changes a share by 10 to 60% of itself, and typically moves a centre by 0.1 eV, or by 0.3 for an early metal's d and 0.7 for a metal's p."}, "notes": ["Our DFT code projects the states on free atoms' orbitals, made orthogonal by Löwdin's method, and our own script averages over energy, so counts and shares are approximate.", "A shell's centre is the mean energy of the middle 80% of its filled states, over all its element's atoms, and its marks are the means around their 10% and 90% points. Its count includes its share of the bonds, so a formally empty shell has one too.", "Energies are from the Fermi level, and states are counted down to −12 eV, or −17 for Ba 5p and P 3p. A shell may have gaps between its marks, so its centre is a mean and needn't be a level. Weight in a distant band can pull a mark far out, and the centre too.", "Densities of states are of both spins, and are converged to about 5%, except beside narrow peaks and in dips. Those at the Fermi level are averaged over about 0.1 eV, so beside a steep edge they take in its tail.", "The rest of the states lies in shells that aren't named, such as most elements' outer s, or in no orbital, as between the atoms. Most metals' empty p shells aren't projected on, so their neighbours' counts and shares take in part of that weight.", "The empty d shell of Ba is projected on for the shares, and not for the counts.", "The d shell of Ba is wide enough to take in part of the neighbours' states, so its weight at the Fermi level can be too high.", "These states are calculated without spin–orbit coupling, which would split Ba 5p."], "values": {"filled_shells": {"Ba 5p": {"electrons_per_atom": 6.0, "centre_eV": -13.45, "lower_mark_eV": -14.1, "upper_mark_eV": -12.3}, "Pd 4d": {"electrons_per_atom": 9.2, "centre_eV": -3.64, "lower_mark_eV": -5.7, "upper_mark_eV": -2.0}, "P 3p": {"electrons_per_atom": 4.0, "centre_eV": -3.64, "lower_mark_eV": -8.0, "upper_mark_eV": -0.7}}, "states_at_the_fermi_level_per_eV_per_atom": 0.5, "mean_states_per_eV_per_atom_in_ranges_from_the_fermi_level": {"−1.5 to 0 eV": 0.35, "−0.3 to 0 eV": 0.48, "0 to 0.3 eV": 0.55, "0 to 1.5 eV": 0.31}, "shares_at_the_fermi_level_percent": {"P 3p": 58, "Pd 4d": 17, "Ba 5d": 15, "the rest": 10}, "states_at_the_fermi_level_per_eV_per_atom_of_its_element": {"Ba 5d": 0.29, "Pd 4d": 0.35, "P 3p": 0.59}}, "structure": {"cell": {"a": 4.673, "b": 5.562, "c": 7.535}, "sites": [["Ba", "2a", 0, 0, 0], ["Pd", "2b", 0.5, 0, 0.4266], ["P", "4e", 0.5, 0.1916, 0.7147]], "relaxed_in": "r²SCAN+rVV10", "starting_structure": "a calculated one from the Alexandria database"}, "ground_state": {"method": "r²SCAN+rVV10", "program": "our DFT code", "energy_above_hull_meV_per_atom": 113, "magnetic_order": "none"}, "notes_on_the_results": {"notes": ["Within 1.5 eV of the Fermi level the density of states, per eV and atom and averaged over about 0.1 eV, is highest (0.58) at +0.15 eV. It stays above half of that from −0.93 to +0.47 eV. Within 1.5 eV of the Fermi level it is lowest (0.055) at −1.25 eV.", "The remaining notes are on the crystal's structure and ground state.", "The crystal lies 113 meV per atom above another structure of this formula, one from our own calculations in space group Cmcm."]}, "run_times": {"this_property": ["Our DFT code, r²SCAN+rVV10 single point with density of states, 2 runs (4 atoms, 8×8×8 k-mesh, 3,150-point k-mesh for the density of states): 39 to 41 s each on 16 vCPUs (Intel Xeon).", "Of these, the runs added for the analysis of the shells (methods run: r²SCAN+rVV10) used 10 vCPU-minutes.", "Of these, the runs added for the analysis of the Fermi level (methods run: r²SCAN+rVV10) used 11 vCPU-minutes.", "A calculation may also rest on runs that weren't added for it."]}}